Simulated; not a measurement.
{"material": "amorphous Al₅₉P₂₃Si₁₈ oxide", "nominal_atomic_percent": {"Al": 20.92, "O": 64.54, "P": 8.16, "Si": 6.38}, "how_its_cells_were_made": "The learned potential PET-MAD-S 1.6 cooled 6 melts of about 97 atoms (starting temperature 3400 to 4500 K) at 75 to 99 K/ps, with its pressure corrected to DFT's, to 45% of their starting temperature, and then to 300 K in a few ps. VASP, in r²SCAN+rVV10 without spin, then relaxed each glass's atoms and volume at 0 K. Springs kept the hot anions from pairing. So fast a quench leaves more disorder than a real glass has, and the composition may really crystallise or unmix.", "cell": "Number 2 of 6. One cell's values scatter about the glass's.", "atoms_in_the_cell": {"Al": 20, "O": 62, "P": 8, "Si": 6}, "structure": {"method": "A learned potential's quench, last relaxed in r²SCAN+rVV10 by our DFT code.", "cubic_cell_side_angstrom": 10.579, "positions_angstrom": {"Al": [[2.19, 2.22, 1.64], [7.77, 7.14, 8.98], [3.25, 4.61, 3.64], [4.02, 4.16, 6.91], [9.7, 2.87, 8.0], [6.71, 4.54, 2.96], [4.23, 8.34, 5.48], [0.06, 10.04, 10.33], [3.22, 4.99, 0.84], [4.99, 8.56, 9.77], [5.38, 3.27, 4.74], [3.48, 9.94, 7.41], [1.47, 9.14, 1.83], [8.89, 6.78, 3.73], [0.45, 5.66, 9.46], [1.91, 3.39, 9.2], [3.22, 0.46, 10.28], [6.46, 9.6, 7.43], [7.47, 1.2, 3.65], [1.67, 2.52, 6.14]], "O": [[9.03, 8.22, 4.75], [10.11, 10.19, 8.72], [5.7, 7.35, 5.5], [4.03, 9.96, 9.16], [8.86, 3.94, 6.95], [5.01, 4.47, 3.39], [9.31, 6.18, 8.47], [6.96, 0.79, 0.09], [3.55, 3.52, 5.19], [0.53, 3.56, 5.25], [1.43, 6.76, 8.5], [0.45, 2.4, 1.76], [7.36, 5.8, 4.07], [5.18, 3.04, 7.73], [0.25, 1.73, 7.2], [3.2, 8.13, 7.01], [2.5, 2.12, 10.35], [6.41, 0.36, 2.47], [6.89, 2.9, 3.69], [10.53, 5.84, 6.15], [1.75, 10.33, 0.39], [1.86, 5.44, 4.45], [2.46, 3.33, 7.53], [3.24, 8.63, 1.9], [3.85, 1.11, 7.17], [10.3, 6.07, 0.39], [6.75, 5.78, 9.55], [0.1, 8.62, 0.8], [9.7, 0.51, 0.79], [1.36, 7.59, 2.87], [3.81, 7.32, 9.57], [3.59, 7.36, 4.15], [6.39, 8.33, 8.67], [0.21, 3.87, 8.95], [9.11, 1.44, 3.04], [8.54, 8.0, 10.24], [5.77, 9.25, 0.66], [5.76, 4.65, 5.87], [2.96, 1.23, 2.89], [5.72, 1.78, 5.63], [1.79, 10.27, 7.55], [2.1, 4.85, 10.15], [7.95, 10.53, 4.81], [6.64, 3.34, 10.08], [1.16, 10.21, 3.21], [5.03, 9.58, 6.47], [10.14, 10.05, 6.01], [8.02, 9.13, 6.84], [4.58, 0.86, 0.8], [8.64, 2.69, 0.97], [9.99, 5.39, 3.83], [8.63, 1.97, 8.98], [1.75, 1.18, 5.07], [7.79, 6.3, 6.57], [3.3, 9.89, 4.6], [2.79, 3.78, 2.1], [6.31, 0.76, 7.85], [7.01, 4.99, 1.33], [3.75, 5.7, 7.52], [8.76, 7.35, 2.16], [4.8, 4.75, 0.18], [3.3, 6.11, 2.18]], "P": [[8.77, 9.48, 5.55], [6.3, 4.76, 10.57], [9.67, 1.74, 1.67], [2.87, 7.46, 2.83], [0.46, 5.03, 4.89], [5.28, 1.64, 7.12], [2.33, 0.29, 3.97], [5.91, 0.14, 1.05]], "Si": [[9.53, 7.41, 0.77], [0.29, 0.07, 7.39], [6.53, 6.03, 5.54], [2.99, 6.95, 8.18], [7.75, 2.15, 10.25], [9.14, 5.5, 7.02]]}}, "density": {"method": "The volume that VASP's r²SCAN+rVV10 gave after the learned potential's quench.", "known_error": "It was 4% from the measured density (root mean square) in 45 oxide glasses and dense films.", "g_per_cm3": 2.73}, "thermal_conductivity": {"method": "Calculated by the harmonic theory of Allen and Feldman, in r²SCAN+rVV10 without spin, by our plane-wave PAW DFT code. That relaxed the cell's atoms again at its volume, to 0.003 eV/Å, and found its force constants by perturbation theory, at 500 eV and Γ. They were interpolated to 4×4×4 wavevectors, with the long-ranged forces of the Born charges. A mode's diffusivity sums its couplings to the others by the heat flux, and we gave that sum's delta function a Gaussian's standard deviation of 1.6 meV, which is four spacings of the lower half of the modes. The modes have Bose–Einstein statistics, and the structure is frozen at every temperature. Anharmonicity, the long free paths of sound waves, any electrons' heat and a film's interfaces are left out.", "known_error": "It usually reads low, and it failed its check on films. For about 55 bulk oxide glasses at room temperature, it gave a median 0.8 of the measured value, and 0.65 to 1.1 for eight in ten. About a quarter of those were measured as diffusivities, which we multiplied by our own heat capacities. For 19 oxide and nitride films the median was 0.8 too, but that range was 0.5 to 1.6, and it predicted the changes between one laboratory's films no better than assuming none. In–Zn and In–Ga–Zn oxides read 0.45 to 0.75, and no oxide of Hf or Zr could be checked. Other temperatures are nearly unchecked, and the cold values can be much lower still, as Si₃N₄'s was at 100 K.", "at_300_k_w_per_m_k": 1.06, "along_x_y_and_z_at_300_k_w_per_m_k": [1.07, 1.11, 1.0], "by_temperature_w_per_m_k": {"100 K": 0.49, "150 K": 0.706, "200 K": 0.862, "250 K": 0.975, "300 K": 1.06, "400 K": 1.17, "500 K": 1.23, "600 K": 1.28}}, "dielectric_response": {"method": "Perturbation theory in r²SCAN+rVV10 by our DFT code, on a shifted 2×2×2 mesh, with the ions' part from the harmonic modes at Γ. One soft mode can dominate that part in a cell.", "known_error": "These weren't themselves checked against measurements. In 356 oxide cells both constants were a median 2% above those of a method in VASP, whose static constant erred by about 25% against measured oxides. That one was 1.6 to 1.8 times too high for five of nine films with much La or Zr, and only 0.4 to 0.6 of the four highest measured constants, those of Nb₂O₅, SrTa₂O₆, LaLuO₃ and a bismuth borate.", "electronic_dielectric_constant": 2.47, "static_dielectric_constant": 6.49, "mean_born_charges_e": {"Al": 2.81, "O": -1.67, "P": 3.53, "Si": 3.18}}, "run_times": ["r²SCAN+rVV10 relaxation, perturbation theory with a field and Allen–Feldman sums in our DFT code (96 atoms): 398 s on 16 vCPUs (AMD EPYC)."]}